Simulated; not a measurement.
{"formula": "Na2HfSi2O7", "space_group": "P-1", "property": "electric field gradients and quadrupole couplings", "method": {"name": "r²SCAN", "program": "dft", "known_error": "In our tests on 74 crystals, 83 quadrupole couplings of various elements lay typically 10% from the measured ones, and within 25% four times in five, though small ones can be far off."}, "notes": ["The gradients are for atoms at rest. Vzz is the tensor's principal value of largest size. A coupling is the size of eQVzz/h, for the isotope's tabulated quadrupole moment Q (Stone, IAEA, INDC(NDS)-0833, 2021). A site's number counts its element's sites in the structure's order.", "Spin–orbit coupling is left out, which can move the gradients at and beside Hf. In our tests it moved some heavy elements' by next to nothing, and Bi's in Bi₂Se₃ by over half.", "The remaining notes are on the crystal's structure and ground state.", "The gap in r²SCAN is typically 20 to 30% too narrow, by our tests."], "caution": "Some of these results are doubtful; see the notes after them.", "values": {"sites": {"Na1": {"Vzz_1e21_V_per_m2": 1.2, "asymmetry": 0.68, "Vzz_axis": "at 78° to its shortest bond (to O)", "isotope": "23Na", "quadrupole_coupling_size_MHz": 3.01, "highest_NQR_line_MHz": 1.62}, "Na2": {"Vzz_1e21_V_per_m2": -0.8, "asymmetry": 0.75, "Vzz_axis": "towards a neighbouring O", "isotope": "23Na", "quadrupole_coupling_size_MHz": 2.02, "highest_NQR_line_MHz": 1.1}, "Hf": {"Vzz_1e21_V_per_m2": -8.82, "asymmetry": 0.98, "isotope": "177Hf", "quadrupole_coupling_size_MHz": 719, "highest_NQR_line_MHz": 138}, "Si1": {"Vzz_1e21_V_per_m2": 2.78, "asymmetry": 0.51}, "Si2": {"Vzz_1e21_V_per_m2": 3.15, "asymmetry": 0.45}, "O1": {"Vzz_1e21_V_per_m2": 5.29, "asymmetry": 0.17, "isotope": "17O", "quadrupole_coupling_size_MHz": 3.27, "highest_NQR_line_MHz": 0.976}, "O2": {"Vzz_1e21_V_per_m2": 4.91, "asymmetry": 0.47, "isotope": "17O", "quadrupole_coupling_size_MHz": 3.04, "highest_NQR_line_MHz": 0.877}, "O3": {"Vzz_1e21_V_per_m2": 6.6, "asymmetry": 0.54, "isotope": "17O", "quadrupole_coupling_size_MHz": 4.09, "highest_NQR_line_MHz": 1.17}, "O4": {"Vzz_1e21_V_per_m2": 4.7, "asymmetry": 0.25, "isotope": "17O", "quadrupole_coupling_size_MHz": 2.91, "highest_NQR_line_MHz": 0.863}, "O5": {"Vzz_1e21_V_per_m2": 5.05, "asymmetry": 0.15, "isotope": "17O", "quadrupole_coupling_size_MHz": 3.13, "highest_NQR_line_MHz": 0.934}, "O6": {"Vzz_1e21_V_per_m2": 5.43, "asymmetry": 0.28, "isotope": "17O", "quadrupole_coupling_size_MHz": 3.36, "highest_NQR_line_MHz": 0.994}, "O7": {"Vzz_1e21_V_per_m2": 4.89, "asymmetry": 0.28, "isotope": "17O", "quadrupole_coupling_size_MHz": 3.03, "highest_NQR_line_MHz": 0.895}}}, "structure": {"cell": {"a": 5.43, "b": 6.558, "c": 8.839, "alpha": 70.98, "beta": 87.72, "gamma": 86.04}, "sites": [["Na", "2i", 0.2399, 0.3875, 0.1057], ["Na", "2i", 0.2604, 0.1539, 0.5072], ["Hf", "2i", 0.2783, 0.7925, 0.2725], ["Si", "2i", 0.1867, 0.5606, 0.6643], ["Si", "2i", 0.2737, 0.8516, 0.8549], ["O", "2i", 0.0363, 0.0092, 0.7863], ["O", "2i", 0.0978, 0.5062, 0.326], ["O", "2i", 0.2196, 0.6139, 0.8348], ["O", "2i", 0.2167, 0.7804, 0.5138], ["O", "2i", 0.3218, 0.7849, 0.0438], ["O", "2i", 0.3879, 0.3713, 0.6627], ["O", "2i", 0.4738, 0.0701, 0.2463]], "relaxed_in": "r²SCAN", "starting_structure": "a calculated one from the Materials Cloud three-dimensional crystals database, as copied in the data set Massive Atomic Diversity"}, "ground_state": {"method": "r²SCAN", "program": "dft", "energy_above_hull_meV_per_atom": 0, "magnetic_order": "none"}, "notes_on_the_results": {"notes": ["Where the asymmetry is near 1, Vzz's sign and axis say little."]}, "run_times": {"this_property": ["r²SCAN single point with electric field gradients (24 atoms, 144 k-points): 15 s on 16 vCPUs (AMD EPYC)."]}}